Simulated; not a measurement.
{"series": "A molecule breaks one of a surface atom's bonds (the etchant: F₂; the proton's relay: none; the atom's end groups: F; the atom's bonds to the solid: 3; the kind of bond: one to the solid)", "what_changes": "the surface and its site, and where an atom has unlike bonds the one that breaks", "about": "These values are gathered from the members' own records, and the series may have further members that aren't given here. A pair of members is compared in the methods that have both. The methods disagree on it if two put it in opposite orders, each by more than any stated margin, and it's otherwise too close to tell if one is within that margin. Signs are counted likewise. A percentage is null where the mean size is within the margin. Agreement between methods doesn't show that they're right.", "quantities": [{"quantity": "the reaction energy, in eV", "methods_and_checks": ["Plane-wave PAW DFT on slabs in the DFT code, with no zero-point terms. A learned potential proposed the structures, r²SCAN+rVV10 converged them, and any other method is a single point on those. Where 17 saddles from the same search were set against experiments, mostly for small molecules on silicon and metals, r²SCAN+rVV10's energy from the gas was off by 0.38 eV on average (70% of their mean size), and too low in 16. Against seven measured activation energies of eliminations from silanes, halodisilanes and germanes in the gas, r²SCAN+rVV10 with zero-point terms was off by 0.18 eV on average (8%), and missed our mark on the changes between like reactions (0.28 eV off, or about 100% of their mean size). On those molecules ωB97M-V (7%) and CCSD(T) (5%) met our marks. The highest step of one atom's removal didn't predict the measured activation energies of eight whole etches of Si and SiO₂, and missed our mark. Three of those, all by halogens or their atoms, had a stage for which no path to a stable product was found, and the other five were off by 0.8 eV on average (about 80%). RPBE has no dispersion term, so can put a state that dispersion binds, as it does a large adsorbed molecule, far too high. The methods' agreement is therefore also counted without it."], "members": [{"member": "4H-SiC(000-1), with one F on each top C atom; site 1; (*Si)₃CF; bond to *Si (a back bond)", "note": "A search for the etchant's first reaction there has a record of its own. The surface after the step has F122 on the far side of Si83 from the bond that parted."}, {"member": "Si(100)-(2×1), with one F on each dimer atom; site 1; (*Si)₂(*SiF)SiF; bond to *Si (a back bond)", "note": "Its own record lists a doubt. A search for the etchant's first reaction there has a record of its own.", "r²SCAN+rVV10": -7.22, "HSE06-D3(BJ)": -6.89, "rev-vdW-DF2": -6.79, "RPBE": -6.09, "ωB97M-V": -7.31}, {"member": "Si(100)-(2×1), with one F on each dimer atom; site 1; (*Si)₂(*SiF)SiF; bond to *SiF (a dimer bond)", "note": "Its own record lists a doubt. A search for the etchant's first reaction there has a record of its own.", "r²SCAN+rVV10": -8.54, "HSE06-D3(BJ)": -8.24, "rev-vdW-DF2": -8.01, "RPBE": -7.25, "ωB97M-V": -8.64}, {"member": "Si(100)-(2×1), with one H on each dimer atom; site 1; (*Si)₂(*SiH)SiF; bond to *Si (a back bond)", "note": "Its own record lists a doubt. A search for the etchant's first reaction there has a record of its own.", "r²SCAN+rVV10": -7.27, "HSE06-D3(BJ)": -6.99, "rev-vdW-DF2": -6.88, "RPBE": -6.21, "ωB97M-V": -7.4}, {"member": "Si(100)-(2×1), with one H on each dimer atom; site 1; (*Si)₂(*SiH)SiF; bond to *SiH (a dimer bond)", "note": "Its own record lists a doubt. A search for the etchant's first reaction there has a record of its own. It's to the lowest product found. The first search's product gives -8.21 eV in r²SCAN+rVV10.", "r²SCAN+rVV10": -8.27, "HSE06-D3(BJ)": -8.05, "rev-vdW-DF2": -7.84, "RPBE": -7.16, "ωB97M-V": -8.4}, {"member": "Si(111), with one F on each top Si atom; site 1; (*Si)₃SiF; bond to *Si (a back bond)", "note": "Its own record lists a doubt. A search for the etchant's first reaction there has a record of its own. In the surface after the step F74 lies 1.7 Å under Si46, where it may not get directly from the gas.", "r²SCAN+rVV10": -6.84, "HSE06-D3(BJ)": -6.49, "rev-vdW-DF2": -6.41, "RPBE": -5.57, "ωB97M-V": -6.97}, {"member": "Si(111), with one H on each top Si atom; site 1; (*Si)₃SiF; bond to *Si (a back bond)", "note": "Its own record lists a doubt. A search for the etchant's first reaction there has a record of its own. In the surface after the step F74 lies 1.6 Å under Si46, where it may not get directly from the gas.", "r²SCAN+rVV10": -6.9, "HSE06-D3(BJ)": -6.61, "rev-vdW-DF2": -6.51, "RPBE": -5.71, "ωB97M-V": -7.08}, {"member": "Si₀.₅Ge₀.₅(100)-(2×1), with one F on each dimer atom; site 1; (*Ge)₂(*SiF)GeF; bond to *Ge (a back bond)", "note": "Its own record lists a doubt. A search for the etchant's first reaction there has a record of its own.", "r²SCAN+rVV10": -5.85, "HSE06-D3(BJ)": -5.51, "rev-vdW-DF2": -5.52, "RPBE": -4.94, "ωB97M-V": -5.83}, {"member": "Si₀.₅Ge₀.₅(100)-(2×1), with one F on each dimer atom; site 1; (*Ge)₂(*SiF)GeF; bond to *SiF (a dimer bond)", "note": "Its own record lists a doubt. A search for the etchant's first reaction there has a record of its own.", "r²SCAN+rVV10": -7.78, "HSE06-D3(BJ)": -7.49, "rev-vdW-DF2": -7.28, "RPBE": -6.59, "ωB97M-V": -7.87}, {"member": "Si₀.₅Ge₀.₅(100)-(2×1), with one F on each dimer atom; site 2; (*Ge)(*GeF)(*Si)SiF; bond to *GeF (a dimer bond)", "note": "Its own record lists a doubt. A search for the etchant's first reaction there has a record of its own.", "r²SCAN+rVV10": -7.78, "HSE06-D3(BJ)": -7.49, "rev-vdW-DF2": -7.29, "RPBE": -6.59, "ωB97M-V": -7.87}, {"member": "Si₀.₅Ge₀.₅(100)-(2×1), with one F on each dimer atom; site 3; (*Si)₂(*SiF)GeF; bond to *Si (a back bond)", "note": "Its own record lists a doubt. A search for the etchant's first reaction there has a record of its own.", "r²SCAN+rVV10": -6.46, "HSE06-D3(BJ)": -6.13, "rev-vdW-DF2": -6.08, "RPBE": -5.44, "ωB97M-V": -6.49}, {"member": "Si₀.₅Ge₀.₅(100)-(2×1), with one F on each dimer atom; site 3; (*Si)₂(*SiF)GeF; bond to *SiF (a dimer bond)", "note": "Its own record lists a doubt. A search for the etchant's first reaction there has a record of its own.", "r²SCAN+rVV10": -7.71, "HSE06-D3(BJ)": -7.41, "rev-vdW-DF2": -7.2, "RPBE": -6.51, "ωB97M-V": -7.79}, {"member": "Si₀.₅Ge₀.₅(100)-(2×1), with one F on each dimer atom; site 4; (*Ge)₂(*GeF)SiF; bond to *GeF (a dimer bond)", "note": "Its own record lists a doubt. A search for the etchant's first reaction there has a record of its own.", "r²SCAN+rVV10": -7.71, "HSE06-D3(BJ)": -7.41, "rev-vdW-DF2": -7.2, "RPBE": -6.51, "ωB97M-V": -7.79}, {"member": "diamond(100)-(2×1), with one F on each dimer atom; site 1; (*C)₂(*CF)CF; bond to *C (a back bond)", "note": "Other bonds changed too, so its value isn't this step's."}, {"member": "diamond(100)-(2×1), with one F on each dimer atom; site 1; (*C)₂(*CF)CF; bond to *CF (a dimer bond)", "note": "Its own record lists a doubt. A search for the etchant's first reaction there has a record of its own.", "r²SCAN+rVV10": 3.21, "HSE06-D3(BJ)": 3.8, "rev-vdW-DF2": 3.68, "RPBE": 5.31, "ωB97M-V": 3.36}, {"member": "α-cristobalite SiO₂(101) with 4.9 single silanols per nm²; site 1; (*O)₃SiF; bond to *O (a back bond)", "note": "Its own record lists a doubt. A search for the etchant's first reaction there has a record of its own.", "r²SCAN+rVV10": -1.38, "HSE06-D3(BJ)": -1.11, "rev-vdW-DF2": -1.21, "RPBE": -0.69, "ωB97M-V": -1.3}], "agreement": {"margin": 0.03, "all methods but RPBE": {"on_each_member's_sign": {"agree": 14, "disagree": 0}, "on_each_pair's_order": {"agree": 89, "disagree": 0, "too_close_to_tell": 2}}, "all methods": {"on_each_member's_sign": {"agree": 14, "disagree": 0}, "on_each_pair's_order": {"agree": 89, "disagree": 0, "too_close_to_tell": 2}}, "HSE06-D3(BJ) against r²SCAN+rVV10": {"on_each_member's_sign": {"agree": 14, "disagree": 0}, "on_each_pair's_order": {"agree": 89, "disagree": 0, "too_close_to_tell": 2}, "mean_difference": 0.32, "mean_absolute_difference_as_percent_of_the_mean_size": 4.8, "mean_absolute_difference_in_changes_between_members_as_percent_of_their_mean_size": 2.6}, "rev-vdW-DF2 against r²SCAN+rVV10": {"on_each_member's_sign": {"agree": 14, "disagree": 0}, "on_each_pair's_order": {"agree": 89, "disagree": 0, "too_close_to_tell": 2}, "mean_difference": 0.426, "mean_absolute_difference_as_percent_of_the_mean_size": 6.4, "mean_absolute_difference_in_changes_between_members_as_percent_of_their_mean_size": 3.5}, "ωB97M-V against r²SCAN+rVV10": {"on_each_member's_sign": {"agree": 14, "disagree": 0}, "on_each_pair's_order": {"agree": 89, "disagree": 0, "too_close_to_tell": 2}, "mean_difference": -0.0629, "mean_absolute_difference_as_percent_of_the_mean_size": 1.5, "mean_absolute_difference_in_changes_between_members_as_percent_of_their_mean_size": 3.4}, "RPBE against r²SCAN+rVV10": {"on_each_member's_sign": {"agree": 14, "disagree": 0}, "on_each_pair's_order": {"agree": 89, "disagree": 0, "too_close_to_tell": 2}, "mean_difference": 1.18, "mean_absolute_difference_as_percent_of_the_mean_size": 17.8, "mean_absolute_difference_in_changes_between_members_as_percent_of_their_mean_size": 10.1}}}, {"quantity": "the adsorption energy, in eV", "methods_and_checks": ["Plane-wave PAW DFT on slabs in the DFT code, with no zero-point terms. A learned potential proposed the structures, r²SCAN+rVV10 converged them, and any other method is a single point on those. Where 17 saddles from the same search were set against experiments, mostly for small molecules on silicon and metals, r²SCAN+rVV10's energy from the gas was off by 0.38 eV on average (70% of their mean size), and too low in 16. Against seven measured activation energies of eliminations from silanes, halodisilanes and germanes in the gas, r²SCAN+rVV10 with zero-point terms was off by 0.18 eV on average (8%), and missed our mark on the changes between like reactions (0.28 eV off, or about 100% of their mean size). On those molecules ωB97M-V (7%) and CCSD(T) (5%) met our marks. The highest step of one atom's removal didn't predict the measured activation energies of eight whole etches of Si and SiO₂, and missed our mark. Three of those, all by halogens or their atoms, had a stage for which no path to a stable product was found, and the other five were off by 0.8 eV on average (about 80%). RPBE has no dispersion term, so can put a state that dispersion binds, as it does a large adsorbed molecule, far too high. The methods' agreement is therefore also counted without it."], "members": [{"member": "Si(100)-(2×1), with one F on each dimer atom; site 1; (*Si)₂(*SiF)SiF; bond to *SiF (a dimer bond)", "note": "Its own record lists a doubt. A search for the etchant's first reaction there has a record of its own.", "r²SCAN+rVV10": -0.23, "HSE06-D3(BJ)": -0.03, "rev-vdW-DF2": -0.17, "RPBE": 0.18}, {"member": "Si₀.₅Ge₀.₅(100)-(2×1), with one F on each dimer atom; site 1; (*Ge)₂(*SiF)GeF; bond to *Ge (a back bond)", "note": "Its own record lists a doubt. A search for the etchant's first reaction there has a record of its own.", "r²SCAN+rVV10": -0.28, "HSE06-D3(BJ)": -0.04, "rev-vdW-DF2": -0.19, "RPBE": 0.18}, {"member": "Si₀.₅Ge₀.₅(100)-(2×1), with one F on each dimer atom; site 1; (*Ge)₂(*SiF)GeF; bond to *SiF (a dimer bond)", "note": "Its own record lists a doubt. A search for the etchant's first reaction there has a record of its own.", "r²SCAN+rVV10": -0.29, "HSE06-D3(BJ)": -0.06, "rev-vdW-DF2": -0.2, "RPBE": 0.15}, {"member": "Si₀.₅Ge₀.₅(100)-(2×1), with one F on each dimer atom; site 2; (*Ge)(*GeF)(*Si)SiF; bond to *GeF (a dimer bond)", "note": "Its own record lists a doubt. A search for the etchant's first reaction there has a record of its own.", "r²SCAN+rVV10": -0.29, "HSE06-D3(BJ)": -0.06, "rev-vdW-DF2": -0.2, "RPBE": 0.15}, {"member": "Si₀.₅Ge₀.₅(100)-(2×1), with one F on each dimer atom; site 3; (*Si)₂(*SiF)GeF; bond to *SiF (a dimer bond)", "note": "Its own record lists a doubt. A search for the etchant's first reaction there has a record of its own.", "r²SCAN+rVV10": -0.28, "HSE06-D3(BJ)": -0.04, "rev-vdW-DF2": -0.19, "RPBE": 0.18}, {"member": "Si₀.₅Ge₀.₅(100)-(2×1), with one F on each dimer atom; site 4; (*Ge)₂(*GeF)SiF; bond to *GeF (a dimer bond)", "note": "Its own record lists a doubt. A search for the etchant's first reaction there has a record of its own.", "r²SCAN+rVV10": -0.29, "HSE06-D3(BJ)": -0.06, "rev-vdW-DF2": -0.2, "RPBE": 0.15}, {"member": "diamond(100)-(2×1), with one F on each dimer atom; site 1; (*C)₂(*CF)CF; bond to *CF (a dimer bond)", "note": "Its own record lists a doubt. A search for the etchant's first reaction there has a record of its own.", "r²SCAN+rVV10": -0.12, "HSE06-D3(BJ)": -0.04, "rev-vdW-DF2": -0.07, "RPBE": 0.07, "ωB97M-V": -0.1}, {"member": "α-cristobalite SiO₂(101) with 4.9 single silanols per nm²; site 1; (*O)₃SiF; bond to *O (a back bond)", "note": "Its own record lists a doubt. A search for the etchant's first reaction there has a record of its own.", "r²SCAN+rVV10": -0.23, "HSE06-D3(BJ)": -0.07, "rev-vdW-DF2": -0.22, "RPBE": 0.01, "ωB97M-V": -0.09}], "agreement": {"margin": 0.03, "all methods but RPBE": {"on_each_member's_sign": {"agree": 7, "disagree": 0, "too_close_to_tell": 1}, "on_each_pair's_order": {"agree": 0, "disagree": 0, "too_close_to_tell": 28}}, "all methods": {"on_each_member's_sign": {"agree": 0, "disagree": 7, "too_close_to_tell": 1}, "on_each_pair's_order": {"agree": 0, "disagree": 11, "too_close_to_tell": 17}}, "HSE06-D3(BJ) against r²SCAN+rVV10": {"on_each_member's_sign": {"agree": 7, "disagree": 0, "too_close_to_tell": 1}, "on_each_pair's_order": {"agree": 0, "disagree": 0, "too_close_to_tell": 28}, "mean_difference": 0.201, "mean_absolute_difference_as_percent_of_the_mean_size": 80.1, "mean_absolute_difference_in_changes_between_members_as_percent_of_their_mean_size": 96.4}, "rev-vdW-DF2 against r²SCAN+rVV10": {"on_each_member's_sign": {"agree": 8, "disagree": 0}, "on_each_pair's_order": {"agree": 7, "disagree": 0, "too_close_to_tell": 21}, "mean_difference": 0.0712, "mean_absolute_difference_as_percent_of_the_mean_size": 28.4, "mean_absolute_difference_in_changes_between_members_as_percent_of_their_mean_size": 50.9}, "ωB97M-V against r²SCAN+rVV10": {"on_each_member's_sign": {"agree": 2, "disagree": 0}, "on_each_pair's_order": {"agree": 0, "disagree": 0, "too_close_to_tell": 1}, "mean_difference": 0.08, "mean_absolute_difference_as_percent_of_the_mean_size": 45.7, "mean_absolute_difference_in_changes_between_members_as_percent_of_their_mean_size": 109.1}, "RPBE against r²SCAN+rVV10": {"on_each_member's_sign": {"agree": 0, "disagree": 7, "too_close_to_tell": 1}, "on_each_pair's_order": {"agree": 1, "disagree": 11, "too_close_to_tell": 16}, "mean_difference": 0.385, "mean_absolute_difference_as_percent_of_the_mean_size": 153.2, "mean_absolute_difference_in_changes_between_members_as_percent_of_their_mean_size": 184.4}}}]}